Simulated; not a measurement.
{"formula": "TiRhCuZn", "space_group": "F-43m", "property": "plasma frequency and Fermi velocity", "method": {"name": "r²SCAN", "program": "The DFT code and BoltzTraP2 26.3.1", "known_error": "In our tests on 28 metals, its plasma frequencies missed the measured ones by 13% in the median and were mostly too high, most of all in the magnets Fe and FeSn, at 1.7 and 2.6 times the measured."}, "notes": ["BoltzTraP2 interpolated the bands from 145 irreducible k-points. The sums over the Fermi surface are at 300 K, without spin–orbit coupling. The plasma frequency is Drude's, unscreened. All electrons are taken to have one mean free path λ, which isn't calculated. Correlations that make electrons heavier are left out."], "structure": {"cell": {"a": 6.022}, "sites": [["Ti", "4a", 0, 0, 0], ["Rh", "4c", 0.25, 0.25, 0.25], ["Cu", "4d", 0.75, 0.75, 0.75], ["Zn", "4b", 0.5, 0.5, 0.5]], "relaxed_in": "r²SCAN", "starting_structure": "a calculated one from the Open Quantum Materials Database"}, "values": {"plasma_frequency_eV": 4.41, "rms_fermi_velocity_1e5_m_per_s": 3.49, "resistivity_times_mean_free_path_1e-16_ohm_m2": 9.43}, "ground_state": {"method": "r²SCAN", "program": "dft", "energy_above_hull_meV_per_atom": 93, "magnetic_order": "none"}, "notes_on_the_results": {"notes": ["On their own k-mesh, these sums have 0.84 states per eV and atom at the Fermi level."]}, "run_times": {"this_property": ["r²SCAN single point with band energies, 3 runs (4 atoms, 9×9×9 k-mesh): from 4 s (bands at 56 k-points) to 30 s (bands at 320 k-points) on 4 vCPUs (AMD EPYC), summing to 39 s.", "BoltzTraP2, band interpolation and Boltzmann transport, 2 runs (4 atoms, 3 bands): 4 s (56 irreducible k-points) and 4 s (145 irreducible k-points) on 4 vCPUs (AMD EPYC).", "Together these used 3.1 vCPU-minutes."]}}